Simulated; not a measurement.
{"formula": "LiB", "space_group": "P6_3/mmc", "property": "phonon spectrum", "method": {"name": "harmonic phonons by finite displacements in r²SCAN", "program": "Our DFT code for the forces and phonopy 4.13 for the interpolation, with our own scripts for the force constants and sums", "known_error": "In our tests of r²SCAN, 11 of 136 crystals with a measured structure had an imaginary mode, and in 7 crystals whose lowest mode was at 20i to 73i cm⁻¹, VASP's lay within 9 cm⁻¹ of it."}, "notes": ["The force constants are from frozen waves at 12 distinct wavevectors, on a superlattice that is at least 12 Å across. The softest waves were calculated again with more k-points.", "The electrons are smeared by 0.15 eV, which weakens any anomaly that comes from the Fermi surface.", "The zone's boundary is listed only where a wave doubles the cell.", "In a metal an imaginary mode can depend on the functional: in our test on a compound without moments, one of about 70i cm⁻¹ in r²SCAN was a real 75 in PBEsol.", "The k-points can move a metal's low modes far: in our tests a denser mesh raised one by half in one metal, and made a large imaginary one real in another.", "The dispersion's lines are in the reciprocal axes of the conventional cell, and run from Γ up to the wave that doubles the primitive cell. A point with * is interpolated, which is least sure for the lowest branches, and can make a real mode imaginary.", "A negative frequency is an imaginary one."], "caution": "Some of these results are doubtful; see the notes after them.", "structure": {"cell": {"a": 4.023, "c": 3.1}, "sites": [["Li", "2c", "1/3", "2/3", 0.25], ["B", "2b", 0, 0, 0.25]], "relaxed_in": "r²SCAN", "starting_structure": "a calculated one from the Materials Project"}, "values": {"has_imaginary_modes": true, "most_imaginary_frequency_cm-1": -99, "most_imaginary_at": "Γ", "highest_frequency_cm-1": 1457, "optical_frequencies_at_gamma_cm-1": [-99, 252, 342, 342, 400, 400, 559, 559, 1403], "frequencies_at_zone_boundary_cm-1": {"M": [-63, 144, 163, 202, 218, 317, 348, 366, 468, 503, 538, 1296], "L": [226, 226, 259, 259, 404, 404, 449, 449, 501, 501, 1169, 1169], "A": [243, 243, 243, 243, 306, 306, 496, 496, 496, 496, 1168, 1168]}, "dispersion_cm-1": {"(ζ, 0, 0)": {"ζ = 0": [-99, 0, 0, 0, 252, 342, 342, 400, 400, 559, 559, 1403], "ζ = 1/8*": [-90, 28, 60, 104, 247, 321, 328, 416, 417, 549, 556, 1398], "ζ = 1/4": [-73, 71, 109, 197, 232, 281, 319, 436, 441, 523, 550, 1372], "ζ = 3/8*": [-65, 120, 145, 214, 240, 278, 320, 418, 461, 504, 542, 1324], "ζ = 1/2": [-63, 144, 163, 202, 218, 317, 348, 366, 468, 503, 538, 1296]}, "(ζ, ζ, 0)": {"ζ = 0": [-99, 0, 0, 0, 252, 342, 342, 400, 400, 559, 559, 1403], "ζ = 1/6*": [-69, 88, 140, 210, 227, 291, 301, 440, 442, 515, 548, 1360], "ζ = 1/4": [-63, 142, 204, 208, 258, 293, 298, 401, 444, 513, 538, 1306], "ζ = 1/3*": [-63, 178, 178, 259, 259, 291, 339, 339, 438, 527, 527, 1286], "ζ = 1/2": [-63, 144, 163, 202, 218, 317, 348, 366, 468, 503, 538, 1296]}, "(0, 0, ζ)": {"ζ = 0": [-99, 0, 0, 0, 252, 342, 342, 400, 400, 559, 559, 1403], "ζ = 1/8*": [26, 26, 84, 263, 338, 339, 339, 404, 404, 559, 559, 1424], "ζ = 1/4": [88, 88, 200, 286, 326, 326, 420, 420, 554, 554, 649, 1435], "ζ = 3/8*": [169, 169, 273, 296, 296, 305, 453, 453, 534, 534, 922, 1354], "ζ = 1/2": [243, 243, 243, 243, 306, 306, 496, 496, 496, 496, 1168, 1168]}}, "density_of_states": {"bin_width_cm-1": 100, "percent_of_modes": [1, 13, 20, 18, 18, 16, 1, 1, 1, 1, 1, 1, 1, 3, 4], "percent_imaginary": 0.6}, "mean_frequency_cm-1": null, "zero_point_energy_meV_per_atom": null, "vibrational_entropy_J_per_K_mol_atoms": null, "isochoric_heat_capacity_J_per_K_mol_atoms": null}, "ground_state": {"method": "r²SCAN", "program": "our DFT code", "energy_above_hull_meV_per_atom": 31, "magnetic_order": "none"}, "notes_on_the_results": {"notes": ["There are imaginary modes at 4 of the 12 wavevectors that were calculated. The lowest calculated mode is 99i cm⁻¹ at Γ. It has 61% of its kinetic energy on Li and 39% on B, and moves the atoms mostly along c. Li moves furthest. So the crystal, as calculated, would distort at 0 K, unless zero-point motion prevents it. Heat can make such a structure stable, which harmonic phonons can't show.", "The sums over the modes don't count as values, since they need every mode to be real. With every imaginary mode, which is 0.6% of all, taken as a real one of the same size, the sums over the zone give a mean frequency of 453 cm⁻¹, a zero-point energy of 84.3 meV per atom, and at 298 K an entropy of 15.6 and a heat capacity of 17.5 J/(K·mol of atoms)."]}, "run_times": {"this_property": ["Our DFT code, r²SCAN single point, 15 runs: from 11 s to 2.0 min (both of those: 4 atoms, 5,120 k-points) on 4 vCPUs, summing to 15 min.", "Our DFT code, r²SCAN single point, 10 runs (16 atoms): from 18 s to 93 s (both of those: 1,280 k-points) on 16 vCPUs, summing to 6.1 min.", "Our DFT code, r²SCAN single point, 14 runs: from 3 s (16 atoms, 1,280 k-points) to 5 s (16 atoms, 3,024 k-points) on one H100 GPU, summing to 49 s.", "phonopy, phonon spectrum and thermal properties from given force constants (4 atoms): 2 s on 4 vCPUs (AMD EPYC).", "phonopy, phonon density of states from given force constants (4 atoms): 2 s on 4 vCPUs (Intel Xeon).", "phonopy, phonon dispersion from given force constants (4 atoms): 2 s on 4 vCPUs (AMD EPYC).", "Together these used 2.6 vCPU-hours and 49 s of an H100."]}}